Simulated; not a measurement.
{"formula": "Ba5SrAs4", "space_group": "Immm", "property": "relaxed structure and formation energy", "method": {"name": "r²SCAN+rVV10", "program": "dft", "known_error": "On compounds with a large volume per atom in our tests, it missed measured formation enthalpies by 0.06 eV per atom and volumes by 1.7% on average. Its competing phases and elements may have used one too. Put on one zero, their energies agreed within 0.13 meV per atom in nine of ten, but about one magnetic run in fifty ended in another state."}, "notes": ["A learned potential took the relaxation's first steps, and DFT finished it. No distortion of lower symmetry was looked for, except any that an order of spins or orbitals brings, so the crystal may be unstable against one.", "The hull is built from a list of measured and predicted phases of these elements, in the same method. Most of those were relaxed by a learned potential and then loosely by DFT, which in a few left the potential's cell as it was.", "A label such as Ba1 counts that element's sites, in the structure's order.", "The formation energy is relative to bcc Ba, fcc Sr (ferromagnetic in r²SCAN+rVV10, unlike the real metal; the moments lower that metal by about 8 meV per Sr atom) and grey As.", "Our list of phases has no other structure of this formula, so none was compared."], "caution": "Some of these results are doubtful; see the notes after them.", "structure": {"cell": {"a": 4.786, "b": 8.962, "c": 19.07}, "sites": [["Ba", "2a", 0, 0, 0], ["Ba", "8l", 0, 0.2269, 0.3344], ["Sr", "2d", 0.5, 0, 0.5], ["As", "4h", 0, 0.2466, 0.5], ["As", "4j", 0.5, 0, 0.2893]], "relaxed_in": "r²SCAN+rVV10", "before_relaxation": {"source": "a calculated one from the Alexandria database", "space_group": "Immm", "cell": {"a": 4.821, "b": 9.049, "c": 19.407}, "sites": [["Ba", "2a", 0, 0, 0], ["Ba", "8l", 0, 0.2264, 0.3352], ["Sr", "2d", 0.5, 0, 0.5], ["As", "4h", 0, 0.2458, 0.5], ["As", "4j", 0.5, 0, 0.2885]]}}, "values": {"formation_energy_eV_per_atom": -1.248, "energy_above_hull_meV_per_atom": 106, "cohesive_energy_eV_per_atom": 3.78, "band_gap_eV": 0.0, "states_at_fermi_level_per_eV_per_atom": 0.02, "unenhanced_sommerfeld_coefficient_mJ_per_K2_per_mol_of_atoms": 0.05, "density_g_per_cm3": 4.36, "volume_Å3_per_atom": 40.9, "magnetic_order": "none", "dimensions_of_bonding": 3, "is_polar": false, "nearest_neighbours_Å": {"Ba–As": 3.16, "Sr–As": 3.26}, "neighbours": {"Ba1": "4 As at 3.30 Å [BaAs₄ square]", "Ba2": "4 As (1 at 3.16, 2 at 3.26 and 1 at 3.40 Å) [BaAs₄, with angles of 95, 105, 107 and 131°]", "Sr": "6 As (4 at 3.26 and 2 at 4.02 Å) [SrAs₆ octahedron, uneven bonds, angles 85 to 95°]", "As1": "4 Ba (2 at 3.16 and 2 at 3.30 Å) and 2 Sr at 3.26 Å", "As2": "6 Ba (4 at 3.26 and 2 at 3.40 Å) and 1 Sr at 4.02 Å"}, "lowest_mixture_of_other_formulas": [{"formula": "Ba3As2", "space_group": "I-42d", "share_of_atoms": 0.833, "formation_energy_eV_per_atom": -1.353, "structure_is_by_analogy": true}, {"formula": "Sr3As2", "space_group": "Pnma", "share_of_atoms": 0.167, "formation_energy_eV_per_atom": -1.357, "structure_is_by_analogy": true}], "energy_above_that_mixture_meV_per_atom": 106}, "notes_on_the_results": {"notes": ["The states at the Fermi level are averaged over about 0.1 eV. Its bands overlap so little that this average may be what gives it most of them, so they and the Sommerfeld coefficient are only rough.", "Through its 4 As, Ba1 shares edges with 2 Ba and 2 Sr, and corners with 8 Ba (Ba–As–Ba 92°) and 4 Sr. Through its 4 As, Ba2 shares edges with 3 Ba and 2 Sr, and corners with 12 Ba (Ba–As–Ba 92 to 174°) and 1 Sr. Through its 6 As, Sr shares edges with 10 Ba and 2 Sr, and corners with 8 Ba.", "No moments survive from a start with parallel spins.", "Any gap is under 0.05 eV, as the valence and conduction bands touch or nearly do.", "Its bands, in r²SCAN+rVV10, touch or overlap only slightly, and that functional can close a real gap."]}, "run_times": {"relaxation_and_ground_state": ["The learned potential PET-MAD, first guess at the structure, which DFT may not use (10 atoms): 17 s on 4 vCPUs (AMD EPYC).", "r²SCAN+rVV10 single point, 2 runs (10 atoms): 12 s (80 k-points, light settings) and 14 s (24 k-points, spin-polarised) on 4 vCPUs (AMD EPYC).", "r²SCAN+rVV10 single point (10 atoms, 80 k-points, spin-polarised, light settings): 10 s on 16 vCPUs (AMD EPYC).", "r²SCAN+rVV10 relaxation, 2 runs (10 atoms): 14 s (288 k-points, 2 steps) and 15 s (120 k-points, 6 steps) on 16 vCPUs (AMD EPYC).", "r²SCAN+rVV10 single point with band energies, 2 runs (10 atoms, 135 k-points): 13 s (bands at 15 k-points) and 22 s (bands at 100 k-points) on 16 vCPUs (AMD EPYC).", "Together these used 23 vCPU-minutes."]}}